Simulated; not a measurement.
{"material": "amorphous Sr₀.₉Al₀.₁O₁.₀₅ on InP", "family": "amorphous insulators on silicon, germanium and other cubic channels", "design": {"channel": "InP", "host": "Sr", "guest": "Al", "share": 0.1, "nitrogen": 0}, "what": "one periodic stack of amorphous Sr₀.₉Al₀.₁O₁.₀₅ and InP(001), with two interfaces", "formula": "Al6In48Sr58O79P40", "method": "A stack is periodic, with two abrupt interfaces on InP(001), and has no native oxide, interlayer, hydrogen or fixed charge. Both of the channel's faces end in In. The insulator has just enough extra anions to take the electrons of the faces' cut bonds. The insulator was melted and quenched between the faces by the learned potential PET-MAD, with every mass set to 25 u, under restraints that keep the channel whole, its back bonds free of anions, the anions apart and the film unpolarised. Then r²SCAN relaxed it for up to about eight steps at one k-point, with the channel's inner planes held, and lined up the two sides by the potentials at their atoms. The insulator's edges are medians over 6 cells of the glass alone, which PET-MAD quenched and r²SCAN relaxed. They are from PBE0 with 1/ε∞ of exact exchange, in one snapshot of PET-MAD's zero-point and 300 K vibrations. The channel's edges are HSE06's at r²SCAN's lattice, with the valence edge raised as spin–orbit coupling raises r²SCAN's. The code is our DFT code, but for the channel's lattice and spin–orbit shift and the glass's ε∞, which are VASP's.", "check_against_measurements": {"summary": "This method failed its check, against internal photoemission from one group on 12 channels and photoemission from seven groups on silicon. Between channels, a change in the insulator's conduction edge over the channel's valence edge was 0.68 eV off (root mean square), where 0.5 was allowed and predicting no change gives 0.70. A change of insulator was 0.69 eV off for electrons, against 0.64, and 0.87 for holes, against 0.92. Without silica, both were about twice as far off as predicting no change. Against internal photoemission, the conduction edges of insulators other than silica lay 0.5 eV too low on silicon, on average, and 0.5 eV too high on germanium. Barriers for holes were 0.7 eV too high on average, and Al₂O₃'s and HfO₂'s on silicon 0.9 to 2.3 eV too high. Nine of the alloy channels weren't compared, SiGe among them. The channel's gap, which the barrier for electrons subtracts, is unchecked, as are the density, the permittivity and the bonds.", "properties": {}}, "caveats": ["The potential feels no long-range field, and it sets where the ions near the interface end up, and so the interface's dipole. Melting eight pairs again in r²SCAN moved their mean barriers by up to 0.7 eV, and the standard errors leave that out.", "A stack has a gap if r²SCAN gives it over 0.3 eV at its one k-point. The others are averaged in, and the mean is unsound if they are the majority.", "By our own rule, a cell is partly crystallised if its cations' strongest Bragg peak is over half a perfect crystal's. Glassy ones have 0.15 to 0.4 of it, and some lie between.", "The hybrid's gaps of these glasses can miss those of real films by about 2 eV either way. Silica's is 9.9 eV against a measured 8.9 (Afanas'ev and Stesmans, 2000)."], "this_stack": {"electron_barrier_ev": 2.161, "hole_barrier_ev": 1.019, "r2scan_gap_at_one_k_point_ev": 1.33}, "mean_of_all_stacks": {"electron_barrier_ev": 1.925, "hole_barrier_ev": 1.256, "percent_with_a_gap": 100.0}, "partly_crystallised": false, "strongest_bragg_peak_of_the_cations": 0.27, "mean_atom_of_the_channel_faces": {"bonds_to_insulator_anions": 2.25, "bonds_to_insulator_cations": 0.062, "bonds_along_the_face": 0.0, "share_with_under_four_bonds": 0.0}, "largest_force_left_ev_angstrom": 0.118, "quench_ps": 13.8, "structure_from_learned_potential": {"lattice_angstrom": [[11.81, 0.0, 0.0], [0.0, 11.81, 0.0], [0.0, 0.0, 36.152]], "sites_fractional": [["In", 0.9739, 0.9849, 0.4049], ["In", 0.2498, 0.2668, 0.4044], ["In", 0.9724, 0.4642, 0.4087], ["In", 0.2797, 0.7718, 0.4222], ["In", 0.5156, 0.006, 0.4083], ["In", 0.734, 0.2486, 0.4059], ["In", 0.4761, 0.5028, 0.4122], ["In", 0.7759, 0.742, 0.4118], ["P", 0.1149, 0.3713, 0.3641], ["P", 0.3777, 0.1274, 0.3693], ["P", 0.1321, 0.8731, 0.3733], ["P", 0.3727, 0.6406, 0.3712], ["P", 0.6104, 0.3811, 0.3684], ["P", 0.8655, 0.1257, 0.3664], ["P", 0.6331, 0.8641, 0.3714], ["P", 0.8815, 0.6152, 0.368], ["In", 0.9942, 0.2437, 0.3247], ["In", 0.2486, 0.9988, 0.3283], ["In", 0.0062, 0.7513, 0.3282], ["In", 0.2511, 0.5051, 0.3281], ["In", 0.499, 0.2503, 0.326], ["In", 0.7452, 0.9941, 0.3268], ["In", 0.5021, 0.7516, 0.3278], ["In", 0.7459, 0.4975, 0.3271], ["P", 0.125, 0.125, 0.2858], ["P", 0.375, 0.375, 0.2858], ["P", 0.125, 0.625, 0.2858], ["P", 0.375, 0.875, 0.2858], ["P", 0.625, 0.125, 0.2858], ["P", 0.875, 0.375, 0.2858], ["P", 0.625, 0.625, 0.2858], ["P", 0.875, 0.875, 0.2858], ["In", 0.0, 0.0, 0.245], ["In", 0.25, 0.25, 0.245], ["In", 0.0, 0.5, 0.245], ["In", 0.25, 0.75, 0.245], ["In", 0.5, 0.0, 0.245], ["In", 0.75, 0.25, 0.245], ["In", 0.5, 0.5, 0.245], ["In", 0.75, 0.75, 0.245], ["P", 0.125, 0.375, 0.2042], ["P", 0.375, 0.125, 0.2042], ["P", 0.125, 0.875, 0.2042], ["P", 0.375, 0.625, 0.2042], ["P", 0.625, 0.375, 0.2042], ["P", 0.875, 0.125, 0.2042], ["P", 0.625, 0.875, 0.2042], ["P", 0.875, 0.625, 0.2042], ["In", 0.0, 0.25, 0.1633], ["In", 0.25, 0.0, 0.1633], ["In", 0.0, 0.75, 0.1633], ["In", 0.25, 0.5, 0.1633], ["In", 0.5, 0.25, 0.1633], ["In", 0.75, 0.0, 0.1633], ["In", 0.5, 0.75, 0.1633], ["In", 0.75, 0.5, 0.1633], ["P", 0.125, 0.125, 0.1225], ["P", 0.375, 0.375, 0.1225], ["P", 0.125, 0.625, 0.1225], ["P", 0.375, 0.875, 0.1225], ["P", 0.625, 0.125, 0.1225], ["P", 0.875, 0.375, 0.1225], ["P", 0.625, 0.625, 0.1225], ["P", 0.875, 0.875, 0.1225], ["In", 0.9982, 0.0041, 0.0803], ["In", 0.2575, 0.2402, 0.0825], ["In", 0.9944, 0.5065, 0.0812], ["In", 0.2426, 0.7578, 0.0822], ["In", 0.4976, 0.0036, 0.0794], ["In", 0.7497, 0.2495, 0.081], ["In", 0.506, 0.4975, 0.0823], ["In", 0.7524, 0.7485, 0.0806], ["P", 0.121, 0.3639, 0.0464], ["P", 0.3666, 0.1189, 0.036], ["P", 0.1137, 0.8732, 0.039], ["P", 0.3762, 0.629, 0.0456], ["P", 0.634, 0.379, 0.0377], ["P", 0.8759, 0.1325, 0.0361], ["P", 0.6326, 0.8781, 0.0375], ["P", 0.8818, 0.6382, 0.0366], ["In", 0.0025, 0.2671, 0.9974], ["In", 0.2289, 0.9647, 0.9879], ["In", 0.9987, 0.7724, 0.9849], ["In", 0.2496, 0.4927, 0.0127], ["In", 0.4773, 0.2735, 0.0034], ["In", 0.7688, 0.9933, 0.9951], ["In", 0.4892, 0.7556, 0.0039], ["In", 0.7866, 0.4861, 0.9979], ["O", 0.6474, 0.1285, 0.7373], ["O", 0.8296, 0.1956, 0.5168], ["O", 0.3729, 0.5435, 0.5971], ["O", 0.7286, 0.4907, 0.7743], ["Sr", 0.0458, 0.824, 0.709], ["Sr", 0.7866, 0.3025, 0.7376], ["O", 0.8508, 0.3551, 0.4343], ["O", 0.1202, 0.4452, 0.8224], ["O", 0.8686, 0.8807, 0.9651], ["O", 0.354, 0.7065, 0.5235], ["O", 0.4883, 0.9425, 0.8895], ["Sr", 0.1987, 0.6413, 0.6097], ["Sr", 0.4519, 0.4878, 0.74], ["O", 0.4396, 0.0393, 0.6656], ["Sr", 0.0108, 0.2558, 0.4712], ["Sr", 0.8578, 0.5562, 0.8879], ["O", 0.8425, 0.4628, 0.691], ["Sr", 0.2706, 0.2428, 0.5325], ["Sr", 0.1998, 0.0216, 0.4639], ["Sr", 0.9597, 0.786, 0.4883], ["O", 0.697, 0.0538, 0.9474], ["O", 0.6308, 0.104, 0.5986], ["O", 0.4247, 0.0084, 0.7877], ["O", 0.2431, 0.1607, 0.7367], ["Sr", 0.4484, 0.182, 0.7438], ["Sr", 0.4894, 0.8071, 0.7673], ["Sr", 0.2582, 0.2514, 0.9413], ["Sr", 0.5074, 0.4839, 0.642], ["O", 0.6629, 0.3915, 0.6136], ["O", 0.7562, 0.9441, 0.819], ["O", 0.1967, 0.6969, 0.6766], ["O", 0.634, 0.5903, 0.5364], ["Sr", 0.9974, 0.0283, 0.9226], ["Sr", 0.0515, 0.4919, 0.5364], ["O", 0.9488, 0.6499, 0.9431], ["O", 0.4006, 0.9091, 0.4397], ["O", 0.6465, 0.2048, 0.8612], ["Sr", 0.4604, 0.7282, 0.5843], ["Sr", 0.9189, 0.4453, 0.8], ["Sr", 0.7444, 0.5594, 0.589], ["Sr", 0.485, 0.0242, 0.9494], ["Sr", 0.0435, 0.1731, 0.714], ["O", 0.2511, 0.2248, 0.8762], ["O", 0.089, 0.9731, 0.6565], ["O", 0.7447, 0.9445, 0.6596], ["O", 0.0812, 0.962, 0.8633], ["O", 0.002, 0.985, 0.7525], ["O", 0.7125, 0.7431, 0.8846], ["O", 0.624, 0.1308, 0.4363], ["Sr", 0.6288, 0.1305, 0.6654], ["O", 0.8634, 0.8789, 0.4326], ["Sr", 0.6535, 0.2648, 0.5615], ["Sr", 0.6516, 0.7591, 0.5053], ["Sr", 0.4375, 0.0457, 0.5941], ["O", 0.446, 0.3466, 0.7912], ["O", 0.9748, 0.6559, 0.74], ["Sr", 0.1118, 0.3113, 0.6074], ["O", 0.1203, 0.3082, 0.671], ["O", 0.2671, 0.1716, 0.6008], ["Al", 0.2767, 0.6771, 0.7175], ["O", 0.1197, 0.8556, 0.9497], ["Sr", 0.8442, 0.3461, 0.6404], ["Sr", 0.7275, 0.7187, 0.9475], ["Sr", 0.4917, 0.7352, 0.8754], ["O", 0.2602, 0.7089, 0.8809], ["O", 0.2567, 0.6206, 0.4567], ["Sr", 0.2813, 0.7215, 0.9458], ["Sr", 0.6956, 0.9625, 0.8833], ["Sr", 0.624, 0.0843, 0.8015], ["O", 0.5494, 0.8861, 0.5506], ["Sr", 0.4724, 0.2713, 0.4647], ["Sr", 0.1668, 0.9999, 0.5843], ["O", 0.0567, 0.2059, 0.9481], ["O", 0.0706, 0.4694, 0.909], ["Sr", 0.5918, 0.8124, 0.6754], ["Sr", 0.1068, 0.6493, 0.7879], ["Sr", 0.5901, 0.4788, 0.8223], ["Sr", 0.9083, 0.0536, 0.6392], ["O", 0.264, 0.0374, 0.5265], ["O", 0.8757, 0.1483, 0.8784], ["Al", 0.7902, 0.236, 0.8482], ["O", 0.328, 0.4099, 0.429], ["O", 0.3759, 0.8692, 0.9818], ["Sr", 0.3043, 0.2184, 0.6688], ["Sr", 0.4393, 0.2718, 0.8554], ["Sr", 0.4351, 0.5024, 0.5313], ["Al", 0.2267, 0.4742, 0.4613], ["O", 0.0005, 0.0565, 0.4564], ["O", 0.454, 0.3447, 0.6943], ["O", 0.0775, 0.4543, 0.4542], ["O", 0.4511, 0.4635, 0.8785], ["O", 0.5519, 0.4598, 0.4602], ["Sr", 0.7567, 0.7429, 0.8142], ["Sr", 0.2816, 0.0067, 0.8768], ["Sr", 0.0614, 0.7671, 0.8822], ["O", 0.1005, 0.6825, 0.5245], ["Sr", 0.3933, 0.8985, 0.5095], ["O", 0.2316, 0.7978, 0.7454], ["Sr", 0.2445, 0.5075, 0.8694], ["O", 0.055, 0.5049, 0.604], ["O", 0.3122, 0.8682, 0.6041], ["Sr", 0.2037, 0.354, 0.7703], ["O", 0.5486, 0.6773, 0.8144], ["O", 0.057, 0.281, 0.5358], ["O", 0.3608, 0.3962, 0.9817], ["O", 0.9472, 0.6585, 0.8365], ["O", 0.4773, 0.287, 0.5276], ["O", 0.8261, 0.3767, 0.861], ["Sr", 0.7982, 0.0355, 0.4806], ["Al", 0.9123, 0.2688, 0.5495], ["Sr", 0.7386, 0.4764, 0.4876], ["O", 0.2765, 0.055, 0.9421], ["O", 0.7173, 0.4995, 0.9458], ["O", 0.5138, 0.2454, 0.9475], ["Sr", 0.7147, 0.9322, 0.5826], ["O", 0.2499, 0.4432, 0.5077], ["O", 0.1954, 0.8227, 0.472], ["O", 0.8111, 0.8774, 0.5232], ["Al", 0.033, 0.525, 0.9518], ["O", 0.6121, 0.675, 0.6284], ["Sr", 0.9373, 0.0324, 0.816], ["O", 0.6772, 0.8029, 0.7373], ["Sr", 0.0457, 0.2962, 0.8761], ["O", 0.2308, 0.2177, 0.4583], ["Sr", 0.2255, 0.9906, 0.7707], ["Sr", 0.7107, 0.2471, 0.9257], ["Sr", 0.0471, 0.4868, 0.6978], ["Sr", 0.7817, 0.616, 0.7255], ["O", 0.8453, 0.1802, 0.684], ["O", 0.1528, 0.5816, 0.9748], ["Sr", 0.5123, 0.4762, 0.9402], ["O", 0.786, 0.6637, 0.4629], ["O", 0.9227, 0.2095, 0.5945], ["O", 0.8193, 0.209, 0.8022], ["Sr", 0.7856, 0.9794, 0.7283], ["Al", 0.2255, 0.6975, 0.4993], ["O", 0.2465, 0.5479, 0.7421], ["O", 0.0088, 0.3455, 0.7501], ["O", 0.8505, 0.4096, 0.5466], ["O", 0.9426, 0.4242, 0.9766], ["O", 0.4267, 0.6888, 0.7122], ["Sr", 0.2822, 0.9021, 0.6671], ["O", 0.511, 0.6821, 0.9519]]}, "structure_after_r2scan": {"lattice_angstrom": [[11.81, 0.0, 0.0], [0.0, 11.81, 0.0], [0.0, 0.0, 36.152]], "sites_fractional": [["In", 0.971, 0.9845, 0.4053], ["In", 0.2456, 0.264, 0.4045], ["In", 0.968, 0.4608, 0.4089], ["In", 0.2786, 0.7713, 0.4226], ["In", 0.5124, 0.0051, 0.4084], ["In", 0.7296, 0.2471, 0.4064], ["In", 0.4724, 0.4996, 0.4127], ["In", 0.7728, 0.7413, 0.412], ["P", 0.1123, 0.3708, 0.3639], ["P", 0.3765, 0.1273, 0.3689], ["P", 0.1304, 0.873, 0.3735], ["P", 0.3716, 0.6402, 0.3715], ["P", 0.609, 0.3815, 0.3684], ["P", 0.863, 0.1257, 0.3664], ["P", 0.6312, 0.864, 0.3714], ["P", 0.88, 0.6148, 0.3681], ["In", 0.9931, 0.2425, 0.3248], ["In", 0.2476, 0.998, 0.3287], ["In", 0.0057, 0.7508, 0.3288], ["In", 0.2503, 0.5041, 0.3288], ["In", 0.4988, 0.2498, 0.3262], ["In", 0.7443, 0.9933, 0.327], ["In", 0.5009, 0.7504, 0.328], ["In", 0.7454, 0.4968, 0.3274], ["P", 0.125, 0.125, 0.2858], ["P", 0.375, 0.375, 0.2858], ["P", 0.125, 0.625, 0.2858], ["P", 0.375, 0.875, 0.2858], ["P", 0.625, 0.125, 0.2858], ["P", 0.875, 0.375, 0.2858], ["P", 0.625, 0.625, 0.2858], ["P", 0.875, 0.875, 0.2858], ["In", 0.0, 0.0, 0.245], ["In", 0.25, 0.25, 0.245], ["In", 0.0, 0.5, 0.245], ["In", 0.25, 0.75, 0.245], ["In", 0.5, 0.0, 0.245], ["In", 0.75, 0.25, 0.245], ["In", 0.5, 0.5, 0.245], ["In", 0.75, 0.75, 0.245], ["P", 0.125, 0.375, 0.2042], ["P", 0.375, 0.125, 0.2042], ["P", 0.125, 0.875, 0.2042], ["P", 0.375, 0.625, 0.2042], ["P", 0.625, 0.375, 0.2042], ["P", 0.875, 0.125, 0.2042], ["P", 0.625, 0.875, 0.2042], ["P", 0.875, 0.625, 0.2042], ["In", 0.0, 0.25, 0.1633], ["In", 0.25, 0.0, 0.1633], ["In", 0.0, 0.75, 0.1633], ["In", 0.25, 0.5, 0.1633], ["In", 0.5, 0.25, 0.1633], ["In", 0.75, 0.0, 0.1633], ["In", 0.5, 0.75, 0.1633], ["In", 0.75, 0.5, 0.1633], ["P", 0.125, 0.125, 0.1225], ["P", 0.375, 0.375, 0.1225], ["P", 0.125, 0.625, 0.1225], ["P", 0.375, 0.875, 0.1225], ["P", 0.625, 0.125, 0.1225], ["P", 0.875, 0.375, 0.1225], ["P", 0.625, 0.625, 0.1225], ["P", 0.875, 0.875, 0.1225], ["In", 0.9995, 0.0027, 0.0801], ["In", 0.2579, 0.2398, 0.0822], ["In", 0.9946, 0.5058, 0.0809], ["In", 0.2414, 0.7595, 0.0819], ["In", 0.4971, 0.0045, 0.0791], ["In", 0.7494, 0.2488, 0.0808], ["In", 0.5071, 0.4969, 0.0823], ["In", 0.7531, 0.7476, 0.0803], ["P", 0.1199, 0.3624, 0.0462], ["P", 0.3649, 0.1179, 0.0356], ["P", 0.113, 0.8721, 0.0381], ["P", 0.3764, 0.6297, 0.0466], ["P", 0.6345, 0.3795, 0.0377], ["P", 0.8757, 0.1302, 0.0366], ["P", 0.6327, 0.8778, 0.0382], ["P", 0.8843, 0.6378, 0.0361], ["In", 0.0012, 0.2635, 0.9972], ["In", 0.2273, 0.9623, 0.9863], ["In", 0.0061, 0.7583, 0.9835], ["In", 0.2483, 0.495, 0.0138], ["In", 0.4749, 0.2757, 0.0035], ["In", 0.7739, 0.986, 0.9953], ["In", 0.4877, 0.7577, 0.0044], ["In", 0.7885, 0.4857, 0.9979], ["O", 0.639, 0.1252, 0.7405], ["O", 0.8253, 0.1909, 0.5176], ["O", 0.3681, 0.5401, 0.5968], ["O", 0.7297, 0.4923, 0.7801], ["Sr", 0.0389, 0.8206, 0.7094], ["Sr", 0.7794, 0.2977, 0.7409], ["O", 0.8467, 0.3522, 0.4345], ["O", 0.1148, 0.44, 0.827], ["O", 0.8726, 0.871, 0.9658], ["O", 0.3516, 0.7014, 0.5225], ["O", 0.4903, 0.9484, 0.8892], ["Sr", 0.1939, 0.6364, 0.6122], ["Sr", 0.4369, 0.4826, 0.7376], ["O", 0.43, 0.0353, 0.6663], ["Sr", 0.007, 0.2543, 0.4728], ["Sr", 0.839, 0.5599, 0.8877], ["O", 0.8337, 0.4526, 0.6957], ["Sr", 0.2655, 0.2398, 0.535], ["Sr", 0.194, 0.0196, 0.4657], ["Sr", 0.9544, 0.783, 0.4886], ["O", 0.6965, 0.0463, 0.9488], ["O", 0.6212, 0.1024, 0.6003], ["O", 0.4164, 0.0093, 0.7909], ["O", 0.235, 0.1582, 0.7391], ["Sr", 0.4397, 0.1787, 0.7456], ["Sr", 0.4812, 0.8086, 0.7675], ["Sr", 0.2512, 0.2588, 0.9418], ["Sr", 0.5023, 0.4768, 0.6414], ["O", 0.6611, 0.3884, 0.6144], ["O", 0.7532, 0.9406, 0.8192], ["O", 0.189, 0.6928, 0.6783], ["O", 0.6297, 0.5862, 0.5368], ["Sr", 0.001, 0.018, 0.922], ["Sr", 0.0482, 0.4887, 0.5374], ["O", 0.9596, 0.6376, 0.9379], ["O", 0.3998, 0.9086, 0.4403], ["O", 0.6497, 0.2002, 0.863], ["Sr", 0.4568, 0.7234, 0.5847], ["Sr", 0.9154, 0.4331, 0.8043], ["Sr", 0.7417, 0.5551, 0.5897], ["Sr", 0.4838, 0.0272, 0.9495], ["Sr", 0.0351, 0.1729, 0.7178], ["O", 0.2565, 0.2263, 0.8765], ["O", 0.0849, 0.9628, 0.6545], ["O", 0.7379, 0.9409, 0.6597], ["O", 0.0879, 0.9567, 0.8615], ["O", 0.9946, 0.9824, 0.7524], ["O", 0.7079, 0.7402, 0.8855], ["O", 0.6204, 0.1294, 0.4363], ["Sr", 0.6198, 0.1246, 0.6671], ["O", 0.8615, 0.8771, 0.4324], ["Sr", 0.6491, 0.2613, 0.5629], ["Sr", 0.6464, 0.7562, 0.5063], ["Sr", 0.4297, 0.0422, 0.5956], ["O", 0.4331, 0.3495, 0.7916], ["O", 0.9694, 0.6532, 0.7406], ["Sr", 0.1013, 0.3071, 0.6087], ["O", 0.1056, 0.3012, 0.6721], ["O", 0.2582, 0.1679, 0.602], ["Al", 0.2675, 0.6748, 0.7195], ["O", 0.1222, 0.8482, 0.9488], ["Sr", 0.8374, 0.3397, 0.6442], ["Sr", 0.7228, 0.7209, 0.9489], ["Sr", 0.4884, 0.742, 0.8764], ["O", 0.2655, 0.6992, 0.8827], ["O", 0.253, 0.6171, 0.4557], ["Sr", 0.2821, 0.7133, 0.9471], ["Sr", 0.6988, 0.9616, 0.8841], ["Sr", 0.6172, 0.0779, 0.8041], ["O", 0.5455, 0.8828, 0.5512], ["Sr", 0.4638, 0.2672, 0.4657], ["Sr", 0.1605, 0.9937, 0.5862], ["O", 0.0513, 0.1956, 0.9487], ["O", 0.1198, 0.4416, 0.92], ["Sr", 0.5904, 0.8042, 0.6761], ["Sr", 0.0977, 0.6445, 0.789], ["Sr", 0.5719, 0.4876, 0.8207], ["Sr", 0.9036, 0.0516, 0.6414], ["O", 0.2584, 0.0355, 0.5279], ["O", 0.8729, 0.1294, 0.8796], ["Al", 0.7944, 0.2281, 0.8513], ["O", 0.3242, 0.4071, 0.4284], ["O", 0.3757, 0.8687, 0.9807], ["Sr", 0.2928, 0.2106, 0.6702], ["Sr", 0.4454, 0.2677, 0.8564], ["Sr", 0.4311, 0.4984, 0.5317], ["Al", 0.2234, 0.471, 0.461], ["O", 0.9959, 0.0564, 0.4566], ["O", 0.4438, 0.337, 0.6938], ["O", 0.0748, 0.4491, 0.4537], ["O", 0.4594, 0.459, 0.8787], ["O", 0.5469, 0.4548, 0.4607], ["Sr", 0.7511, 0.7403, 0.8137], ["Sr", 0.2856, 0.0132, 0.8754], ["Sr", 0.0681, 0.7605, 0.8818], ["O", 0.096, 0.6777, 0.5228], ["Sr", 0.3875, 0.8954, 0.5109], ["O", 0.2218, 0.7939, 0.7474], ["Sr", 0.2548, 0.4978, 0.8702], ["O", 0.0497, 0.5019, 0.6038], ["O", 0.3083, 0.862, 0.6044], ["Sr", 0.2015, 0.3495, 0.7749], ["O", 0.541, 0.6852, 0.8153], ["O", 0.0515, 0.2772, 0.5374], ["O", 0.36, 0.4002, 0.9819], ["O", 0.9422, 0.656, 0.8381], ["O", 0.4725, 0.2834, 0.5284], ["O", 0.8406, 0.3625, 0.868], ["Sr", 0.7938, 0.0334, 0.4809], ["Al", 0.9061, 0.2659, 0.5505], ["Sr", 0.7342, 0.4738, 0.4884], ["O", 0.2735, 0.0573, 0.9417], ["O", 0.718, 0.5058, 0.9466], ["O", 0.5184, 0.247, 0.9487], ["Sr", 0.7101, 0.9345, 0.583], ["O", 0.2466, 0.4388, 0.5072], ["O", 0.1954, 0.8203, 0.4721], ["O", 0.8062, 0.8752, 0.5234], ["Al", 0.0409, 0.5169, 0.9526], ["O", 0.606, 0.6653, 0.6291], ["Sr", 0.9353, 0.0267, 0.8167], ["O", 0.672, 0.7992, 0.7385], ["Sr", 0.0473, 0.2944, 0.8794], ["O", 0.2287, 0.2141, 0.4582], ["Sr", 0.216, 0.9862, 0.773], ["Sr", 0.7163, 0.2413, 0.9277], ["Sr", 0.0415, 0.4809, 0.7016], ["Sr", 0.777, 0.6102, 0.7287], ["O", 0.8366, 0.1736, 0.6874], ["O", 0.1393, 0.5935, 0.9811], ["Sr", 0.5152, 0.4755, 0.9408], ["O", 0.7794, 0.6629, 0.4628], ["O", 0.9112, 0.2076, 0.5957], ["O", 0.825, 0.2103, 0.8047], ["Sr", 0.7793, 0.9776, 0.7296], ["Al", 0.2226, 0.6929, 0.4987], ["O", 0.2371, 0.5442, 0.7435], ["O", 0.0077, 0.3446, 0.7531], ["O", 0.8463, 0.4069, 0.5459], ["O", 0.9419, 0.4202, 0.9755], ["O", 0.4172, 0.6865, 0.7136], ["Sr", 0.2779, 0.8936, 0.6676], ["O", 0.5117, 0.6826, 0.9529]]}, "definitions": "The barrier for holes is the channel's valence edge less the insulator's, and that for electrons is the insulator's conduction edge less the channel's. By our own rule, the glass's valence edge passes over one filled level for every 20 anions, which in oxides usually puts it 0.2 to 0.7 eV under the highest, and with nitrogen can put it further. Its conduction edge passes over up to as many empty levels that are spread over fewer than ten atoms.", "run_times": ["r²SCAN and HSE06 on the channel's crystal in our DFT code (8 atoms): 28 s on 16 vCPUs (AMD EPYC).", "melt, quench and vibrations of the glass with PET-MAD, 6 runs (113 atoms): 2,340 to 8,472 s each on 4 vCPUs (AMD EPYC).", "r²SCAN relaxation of the glass in our DFT code, 6 runs (113 atoms): 171 to 384 s each on 16 vCPUs (AMD EPYC, Intel Xeon).", "levels of the glass in our DFT code, once with HSE06 and twice with dielectric-dependent PBE0, 6 runs (113 atoms): 332 to 645 s each on 16 vCPUs (AMD EPYC, Intel Xeon).", "melt and quench of the insulator on the channel with PET-MAD, 10 runs (231 atoms): 539 to 2,672 s each on 16 vCPUs (AMD EPYC, Intel Xeon).", "r²SCAN relaxation of the stack in our DFT code, 10 runs (231 atoms): 239 to 479 s each on 16 vCPUs (AMD EPYC, Intel Xeon)."]}